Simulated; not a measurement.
{"formula": "Cs3Sm2TmSe6", "space_group": "C2/m", "property": "effective masses", "method": {"name": "r²SCAN+rVV10 without spin–orbit coupling or phonons, as the bare bands' conductivity masses, averaged over each edge's carriers at 300 K", "program": "Our DFT code and BoltzTraP2 26.3.1", "known_error": "We have no test with 4f electrons in the core, and in our tests against HSE06 with spin–orbit coupling, r²SCAN's mean masses were 8% off for the electrons of 12 semiconductors and 13% off for the holes of nine, which were mostly too light."}, "notes": ["A carrier's mass is the harmonic mean over directions.", "The distance to the next band is the least at one k-point, among the states within 0.1 eV of the edge.", "Real 4f levels, which are left out, can lie within the gap, and then take the place of a band edge.", "Coordinates of k are in the reciprocal axes of the conventional cell.", "The remaining notes are on the crystal's structure and ground state.", "Sm and Tm are calculated as trivalent, with their 4f electrons held in the core, so those moments and levels are left out. Their PAW files are pslibrary's, regenerated with an added f projector that was set by agreement with VASP.", "Sm's empty 4f level may really lie below the conduction band, and narrow the gap. Tm's empty 4f level may really lie below the conduction band, and narrow the gap.", "The gap in r²SCAN+rVV10 is usually too narrow, unless a real 4f level lies inside it."], "caution": "Some of these results are doubtful; see the notes after them.", "values": {"electron_mass_mₑ": 0.47, "electron_masses_by_direction_mₑ": {"along b": 0.44, "along a": 0.44, "normal to the ab plane": 0.58}, "electron_density_of_states_mass_mₑ": 1.2, "effective_density_of_conduction_states_at_300_K_per_cm3": 3.2e+19, "conduction_bottom_at": "zone-boundary point k = (0, 1, 0)", "distance_to_the_next_conduction_band_eV": 0.49, "hole_mass_mₑ": 0.79, "hole_masses_by_direction_mₑ": {"along a": 0.56, "along b": 0.56, "normal to the ab plane": 3.9}, "hole_density_of_states_mass_mₑ": 1.5, "effective_density_of_valence_states_at_300_K_per_cm3": 4.5e+19, "valence_top_at": "Γ", "distance_to_the_next_valence_band_eV": 0.0}, "structure": {"cell": {"a": 7.35, "b": 12.73, "c": 8.674, "beta": 106.41}, "sites": [["Cs", "2a", 0, 0, 0], ["Cs", "4g", 0, 0.331, 0], ["Sm", "4h", 0, 0.1665, 0.5], ["Tm", "2d", 0, 0.5, 0.5], ["Se", "4i", 0.2381, 0, 0.6888], ["Se", "8j", 0.225, 0.3375, 0.6877]], "relaxed_in": "r²SCAN+rVV10", "starting_structure": "a calculated one from the Alexandria database"}, "ground_state": {"method": "r²SCAN+rVV10", "program": "our DFT code", "energy_above_hull_meV_per_atom": 3, "magnetic_order_without_4f_moments": "none"}, "notes_on_the_results": {"notes": ["Two bands meet at the valence top, to within 5 meV.", "A check of the slopes at some points suggests that the interpolation makes the holes about 9% too heavy."]}, "run_times": {"this_property": ["Our DFT code, r²SCAN+rVV10 single point with band energies, 6 runs (12 atoms, 3×3×3 k-mesh): from 6 s (bands at 55 k-points) to 38 s (bands at 320 k-points) on 16 vCPUs, summing to 1.8 min.", "BoltzTraP2, band interpolation and Boltzmann transport (12 atoms, 6 bands, 619 irreducible k-points): 30 s on 4 vCPUs (Intel Xeon).", "Together these used 31 vCPU-minutes."]}}